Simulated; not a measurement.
{"material": "PdIn on AlN(000-1)", "family": "contacts to nitride semiconductors", "design": {"semiconductor": "AlN", "face": "(000-1)", "contact": "PdIn"}, "name": "PdIn on AlN(000-1)", "semiconductor": "AlN", "semiconductor_face": "(000-1)", "contact": "PdIn", "contact_structure": "CsCl type", "contact_space_group": "Pm-3m", "spin": "none, so any magnetic order is left out", "terminating_element": null, "segregated_element": null, "method": "Periodic cells of alternating semiconductor and contact, each with two interfaces and its own orientation of the contact, which takes the strain. The learned potential PET-MAD chose each cell's endings and arrangement. Our DFT code then relaxed all but the semiconductor's middle in r²SCAN (PAW, 480 eV). A barrier joins r²SCAN's Fermi level to the bulk's HSE06 band edges through the electrostatic potential in that middle, with spin–orbit coupling in the valence edge. It is the named face's, and the interface energy is the mean of that face's and the opposite one's. The interface energy is against the bulk semiconductor and the strained contact, whose strain energy is the learned potential's, at the chemical potentials given, which are in the middle of any range that is left free, and against the pure element for any added atoms. That with no reservoir has each cell at the potentials that favour it least, of those that the two crystals allow. A relaxation has settled once its forces are under 0.12 eV/Å and the next step promises under 0.03 eV, or once they are under 0.35 eV/Å and two steps have gained under 0.03 eV.", "check_against_measurements": {"summary": "This method failed its comparison with measurements on such contacts. Against published electron barriers of 13 contacts on GaN and AlN, it was 1.16 eV off (root mean square), though studies of n-type and p-type layers differ by more than that among themselves. Within one study, the difference between two contacts was 1.00 eV off, which is worse than the 0.42 eV of predicting none. AlGaN₂, BN, most compounds and interface energies are unchecked. That comparison came before the search was made to favour stoichiometric faces, and a rerun of most of its cases was still worse than predicting none. The calculated gaps of GaN and AlN are 3.15 and 5.61 eV, against a measured 3.43 (Liu et al., MRS Proceedings) and 6.02 (Physical Review B 82, 075208, 2010). So these values are this method's, and aren't known to be a real contact's.", "properties": {}}, "notes": ["on this polar face the barrier is rough, as the potential's slope in the semiconductor's middle is followed in a straight line to the face", "every interface is clean and at 0 K; the search lets the outer 3 to 4 Å of each crystal mix, which for a reactive metal can take up most or all of the contact, as that may be only 11 Å thick", "the search is short and can miss the lowest arrangement, and the barriers have no image lowering or band bending", "the k-mesh is shifted to leave out the zone's centre, so states at a band's very edge aren't sampled; a negative barrier means that the Fermi level lies in the band, and its size is rough", "VASP supplied the band edges' small steps from the k-mesh to the true extrema, and the spin–orbit shift", "in choosing the cells, any more or less N than a stoichiometric face has was priced at whichever end of the semiconductor's range of chemical potentials favours it least", "the search could add or remove outer atoms, so the element that meets the contact needn't be the one that usually ends this face"], "electron_barrier_eV": 3.74, "hole_barrier_eV": 1.87, "hse06_band_gap_eV": 5.61, "interface_energy_J_per_m2": 2.07, "interface_energy_with_no_reservoir_J_per_m2": 2.09, "values_are": "means over the cells", "cells_without_a_result": 0, "barrier_standard_error_eV": 0.16, "barrier_standard_error_is": "from the 0.27 eV by which such a contact's cells usually scatter", "chemical_potentials_against_the_elements_eV": {"Al": -1.63, "N": -1.63, "Pd": -0.57, "In": -0.57}, "cells": [{"contact_face": "(111)", "contact_strains_percent": [0.8, 0.8], "area_angstrom2": 75.2, "formula": "Al81In28N81Pd28", "electron_barrier_eV": 3.82, "hole_barrier_eV": 1.79, "interface_energy_J_per_m2": 2.17, "rough_electron_barrier_at_the_opposite_face_eV": 2.63, "k_mesh": [4, 4, 1], "largest_force_eV_per_angstrom": 0.105, "relaxation_settled": true, "thickest_mixed_layer_angstrom": 0.0, "contact_atoms": 56, "contact_atoms_over_3.6_angstrom_from_the_semiconductors": 37, "structure_from_the_learned_potential": {"lattice_angstrom": [[9.318, 0.0, 0.0], [4.659, 8.069, 0.0], [2.363, 4.002, 36.528]], "species": ["In", "In", "In", "In", "Pd", "In", "In", "In", "In", "Pd", "Pd", "Pd", "Pd", "Pd", "Pd", "Pd", "Al", "Al", "Al", "Al", "Al", "Al", "Al", "Al", "Al", "N", "N", "N", "N", "N", "N", "N", "N", "N", "Al", "Al", "Al", "Al", "Al", "Al", "Al", "Al", "Al", "N", "N", "N", "N", "N", "N", "N", "N", "N", "Al", "Al", "Al", "Al", "Al", "Al", "Al", "Al", "Al", "N", "N", "N", "N", "N", "N", "N", "N", "N", "Al", "Al", "Al", "Al", "Al", "Al", "Al", "Al", "Al", "N", "N", "N", "N", "N", "N", "N", "N", "N", "Al", "Al", "Al", "Al", "Al", "Al", "Al", "Al", "Al", "N", "N", "N", "N", "N", "N", "N", "N", "N", "Al", "Al", "Al", "Al", "Al", "Al", "Al", "Al", "Al", "N", "N", "N", "N", "N", "N", "N", "N", "N", "Al", "Al", "Al", "Al", "Al", "Al", "Al", "Al", "Al", "N", "N", "N", "N", "N", "N", "N", "N", "N", "Al", "Al", "Al", "Al", "Al", "Al", "Al", "Al", "Al", "N", "N", "N", "N", "N", "N", "N", "N", "N", "Al", "Al", "Al", "Al", "Al", "Al", "Al", "Al", "Al", "N", "N", "N", "N", "N", "N", "N", "N", "N", "In", "In", "In", "In", "Pd", "Pd", "Pd", "Pd", "In", "In", "In", "In", "Pd", "Pd", "Pd", "Pd", "In", "In", "In", "In", "Pd", "Pd", "Pd", "Pd", "In", "In", "In", "In", "Pd", "Pd", "Pd", "Pd", "In", "In", "In", "In", "Pd", "Pd", "Pd", "Pd"], "cartesian_positions_angstrom": [[11.673, 4.969, -15.044], [6.927, 4.977, -15.118], [9.306, 0.868, -15.037], [4.621, 0.931, -15.021], [9.278, 3.62, -14.318], [9.281, 6.414, -13.196], [2.392, 2.217, -13.177], [6.861, 2.22, -13.194], [4.644, 6.286, -13.164], [11.737, 7.582, -12.638], [6.838, 7.597, -12.606], [4.616, 3.734, -12.602], [7.327, 4.749, -12.429], [11.21, 4.735, -12.38], [9.282, 1.396, -12.372], [4.636, 0.917, -12.315], [9.324, 0.019, -10.276], [10.896, 8.056, -10.281], [9.323, 5.353, -10.266], [7.793, 2.698, -10.266], [12.412, 5.364, -10.273], [10.84, 2.706, -10.263], [6.226, 5.371, -10.276], [7.741, 8.059, -10.272], [4.658, 2.715, -10.271], [4.658, 6.277, -9.728], [4.661, 0.894, -9.714], [10.86, 6.275, -9.667], [7.782, 6.273, -9.67], [7.76, 0.906, -9.664], [6.224, 3.572, -9.669], [3.095, 3.571, -9.66], [1.56, 0.912, -9.659], [9.314, 3.59, -9.643], [4.659, 6.277, -7.77], [4.66, 0.896, -7.756], [10.868, 6.275, -7.738], [7.77, 6.275, -7.74], [6.216, 3.582, -7.74], [7.764, 0.9, -7.737], [3.102, 3.582, -7.735], [1.554, 0.901, -7.734], [9.317, 3.588, -7.718], [6.208, 5.381, -7.192], [12.428, 5.381, -7.189], [4.659, 8.064, -7.188], [4.66, 2.685, -7.184], [6.208, 0.001, -7.183], [3.111, 0.001, -7.184], [7.764, 2.688, -7.168], [9.318, 5.381, -7.168], [10.87, 2.69, -7.166], [0.001, -0.004, -5.267], [10.872, 2.689, -5.255], [12.427, 5.381, -5.267], [7.767, 8.07, -5.264], [4.66, 2.688, -5.264], [6.21, 5.381, -5.269], [10.87, 8.07, -5.264], [7.764, 2.689, -5.256], [9.318, 5.38, -5.256], [7.765, 0.894, -4.691], [9.317, 3.586, -4.686], [10.873, 6.276, -4.691], [1.552, 0.894, -4.691], [3.108, 3.587, -4.691], [4.659, 6.275, -4.691], [4.659, 0.896, -4.689], [6.21, 3.588, -4.691], [7.763, 6.276, -4.691], [7.765, 0.897, -2.781], [9.318, 3.586, -2.781], [10.871, 6.276, -2.781], [1.553, 0.897, -2.781], [3.106, 3.586, -2.781], [4.659, 6.276, -2.781], [4.659, 0.897, -2.781], [6.212, 3.586, -2.781], [7.765, 6.276, -2.781], [0.0, 0.0, -2.193], [10.871, 2.69, -2.193], [12.424, 5.38, -2.193], [7.765, 8.069, -2.193], [4.659, 2.69, -2.193], [6.212, 5.38, -2.193], [10.871, 8.069, -2.193], [7.765, 2.69, -2.193], [9.318, 5.38, -2.193], [0.0, 0.0, -0.294], [10.871, 2.69, -0.294], [12.424, 5.38, -0.294], [7.765, 8.069, -0.294], [4.659, 2.69, -0.294], [6.212, 5.38, -0.294], [10.871, 8.069, -0.294], [7.765, 2.69, -0.294], [9.318, 5.38, -0.294], [7.765, 0.897, 0.294], [9.318, 3.586, 0.294], [10.871, 6.276, 0.294], [1.553, 0.897, 0.294], [3.106, 3.586, 0.294], [4.659, 6.276, 0.294], [4.659, 0.897, 0.294], [6.212, 3.586, 0.294], [7.765, 6.276, 0.294], [7.765, 0.897, 2.193], [9.318, 3.586, 2.193], [10.871, 6.276, 2.193], [1.553, 0.897, 2.193], [3.106, 3.586, 2.193], [4.659, 6.276, 2.193], [4.659, 0.897, 2.193], [6.212, 3.586, 2.193], [7.765, 6.276, 2.193], [0.0, 0.0, 2.781], [10.871, 2.69, 2.781], [12.424, 5.38, 2.781], [7.765, 8.069, 2.781], [4.659, 2.69, 2.781], [6.212, 5.38, 2.781], [10.871, 8.069, 2.781], [7.765, 2.69, 2.781], [9.318, 5.38, 2.781], [0.001, -0.01, 4.686], [10.878, 2.686, 4.685], [12.433, 5.385, 4.686], [7.766, 8.07, 4.68], [4.66, 2.69, 4.68], [6.204, 5.384, 4.685], [10.872, 8.069, 4.68], [7.759, 2.686, 4.685], [9.319, 5.387, 4.685], [7.766, 0.883, 5.271], [9.318, 3.586, 5.224], [10.883, 6.282, 5.271], [1.552, 0.883, 5.27], [3.117, 3.594, 5.27], [4.659, 6.276, 5.317], [4.66, 0.896, 5.285], [6.201, 3.593, 5.269], [7.753, 6.281, 5.27], [9.318, 3.586, 7.102], [3.125, 3.595, 7.17], [6.193, 3.594, 7.17], [10.887, 6.289, 7.172], [7.75, 6.289, 7.17], [7.762, 0.876, 7.172], [1.556, 0.876, 7.171], [4.66, 0.897, 7.194], [4.66, 6.276, 7.247], [7.759, 2.686, 7.646], [1.559, 2.686, 7.647], [9.318, 5.386, 7.647], [6.209, 0.002, 7.802], [3.109, 0.002, 7.8], [4.659, 2.687, 7.8], [12.414, 5.374, 7.828], [9.318, 0.012, 7.828], [6.224, 5.373, 7.827], [10.814, 2.723, 9.498], [7.822, 2.72, 9.499], [9.32, 5.316, 9.499], [6.202, 0.006, 9.732], [3.12, 0.005, 9.727], [4.662, 2.677, 9.727], [9.319, 0.068, 9.764], [12.366, 5.345, 9.765], [6.275, 5.344, 9.762], [9.317, 3.587, 10.053], [4.662, 6.274, 10.252], [1.587, 0.974, 10.251], [7.734, 0.975, 10.256], [3.055, 3.518, 10.253], [7.851, 6.264, 10.253], [10.787, 6.264, 10.257], [6.265, 3.518, 10.254], [4.658, 0.898, 10.393], [2.38, 2.21, 11.96], [6.95, 2.23, 11.973], [9.31, 6.314, 11.976], [4.676, 6.269, 12.352], [4.66, 0.897, 12.875], [11.664, 4.922, 13.257], [9.335, 0.892, 13.256], [6.994, 4.929, 13.301], [9.324, 3.586, 13.883], [7.005, 7.62, 13.917], [4.671, 3.575, 13.917], [11.649, 7.623, 13.843], [2.338, 2.24, 14.658], [6.998, 2.222, 14.699], [9.344, 6.285, 14.703], [4.676, 6.266, 15.054], [11.628, 4.909, 15.92], [9.328, 0.924, 15.919], [7.029, 4.908, 15.954], [4.647, 0.904, 15.721], [7.001, 7.617, 16.778], [4.667, 3.577, 16.78], [11.612, 7.642, 16.627], [9.33, 3.577, 16.928], [9.332, 6.283, 17.673], [6.987, 2.222, 17.672], [4.658, 6.274, 17.779], [2.353, 2.226, 17.653], [9.38, 0.94, 18.716], [11.64, 4.854, 18.719], [4.646, 0.903, 18.563], [7.032, 4.904, 18.738], [7.012, 7.599, 19.66], [4.688, 3.575, 19.662], [11.655, 7.614, 19.478], [9.318, 3.585, 19.738], [7.005, 2.205, 20.546], [9.361, 6.28, 20.549], [2.352, 2.228, 20.526], [4.639, 6.286, 20.573]]}, "structure_relaxed_in_r2scan": {"lattice_angstrom": [[9.318, 0.0, 0.0], [4.659, 8.069, 0.0], [2.375, 4.023, 36.53]], "species": ["In", "In", "In", "In", "Pd", "In", "In", "In", "In", "Pd", "Pd", "Pd", "Pd", "Pd", "Pd", "Pd", "Al", "Al", "Al", "Al", "Al", "Al", "Al", "Al", "Al", "N", "N", "N", "N", "N", "N", "N", "N", "N", "Al", "Al", "Al", "Al", "Al", "Al", "Al", "Al", "Al", "N", "N", "N", "N", "N", "N", "N", "N", "N", "Al", "Al", "Al", "Al", "Al", "Al", "Al", "Al", "Al", "N", "N", "N", "N", "N", "N", "N", "N", "N", "Al", "Al", "Al", "Al", "Al", "Al", "Al", "Al", "Al", "N", "N", "N", "N", "N", "N", "N", "N", "N", "Al", "Al", "Al", "Al", "Al", "Al", "Al", "Al", "Al", "N", "N", "N", "N", "N", "N", "N", "N", "N", "Al", "Al", "Al", "Al", "Al", "Al", "Al", "Al", "Al", "N", "N", "N", "N", "N", "N", "N", "N", "N", "Al", "Al", "Al", "Al", "Al", "Al", "Al", "Al", "Al", "N", "N", "N", "N", "N", "N", "N", "N", "N", "Al", "Al", "Al", "Al", "Al", "Al", "Al", "Al", "Al", "N", "N", "N", "N", "N", "N", "N", "N", "N", "Al", "Al", "Al", "Al", "Al", "Al", "Al", "Al", "Al", "N", "N", "N", "N", "N", "N", "N", "N", "N", "In", "In", "In", "In", "Pd", "Pd", "Pd", "Pd", "In", "In", "In", "In", "Pd", "Pd", "Pd", "Pd", "In", "In", "In", "In", "Pd", "Pd", "Pd", "Pd", "In", "In", "In", "In", "Pd", "Pd", "Pd", "Pd", "In", "In", "In", "In", "Pd", "Pd", "Pd", "Pd"], "cartesian_positions_angstrom": [[11.675, 4.966, -15.069], [6.892, 4.954, -15.145], [9.285, 0.848, -15.04], [4.603, 0.919, -15.027], [9.264, 3.646, -14.383], [9.31, 6.436, -13.215], [2.426, 2.236, -13.219], [6.877, 2.23, -13.223], [4.689, 6.293, -13.211], [11.799, 7.59, -12.589], [6.86, 7.632, -12.591], [4.64, 3.758, -12.564], [7.319, 4.786, -12.474], [11.218, 4.743, -12.423], [9.305, 1.439, -12.4], [4.665, 0.93, -12.347], [9.312, 0.026, -10.306], [10.908, 8.047, -10.283], [9.32, 5.362, -10.287], [7.786, 2.691, -10.278], [12.405, 5.369, -10.303], [10.843, 2.698, -10.285], [6.225, 5.367, -10.3], [7.724, 8.048, -10.28], [4.656, 2.731, -10.279], [4.658, 6.279, -9.721], [4.657, 0.893, -9.729], [10.857, 6.273, -9.644], [7.778, 6.27, -9.65], [7.758, 0.907, -9.638], [6.226, 3.572, -9.651], [3.089, 3.574, -9.649], [1.553, 0.91, -9.644], [9.313, 3.591, -9.649], [4.658, 6.277, -7.79], [4.658, 0.895, -7.781], [10.866, 6.273, -7.749], [7.768, 6.272, -7.753], [6.216, 3.583, -7.752], [7.764, 0.899, -7.745], [3.099, 3.584, -7.752], [1.55, 0.901, -7.749], [9.316, 3.587, -7.744], [6.206, 5.382, -7.18], [12.428, 5.382, -7.178], [4.658, 8.062, -7.174], [4.658, 2.682, -7.181], [6.204, 0.003, -7.175], [3.11, 0.002, -7.178], [7.766, 2.691, -7.158], [9.317, 5.377, -7.158], [10.866, 2.691, -7.159], [-0.0, -0.004, -5.27], [10.869, 2.69, -5.262], [12.427, 5.381, -5.272], [7.767, 8.07, -5.272], [4.658, 2.687, -5.273], [6.208, 5.381, -5.274], [10.867, 8.07, -5.27], [7.765, 2.69, -5.261], [9.317, 5.379, -5.262], [7.764, 0.894, -4.685], [9.317, 3.586, -4.678], [10.872, 6.277, -4.685], [1.553, 0.894, -4.685], [3.107, 3.587, -4.686], [4.659, 6.276, -4.682], [4.658, 0.897, -4.682], [6.209, 3.587, -4.686], [7.762, 6.277, -4.685], [7.765, 0.897, -2.781], [9.318, 3.586, -2.781], [10.871, 6.276, -2.781], [1.553, 0.897, -2.781], [3.106, 3.586, -2.781], [4.659, 6.276, -2.781], [4.659, 0.897, -2.781], [6.212, 3.586, -2.781], [7.765, 6.276, -2.781], [0.0, 0.0, -2.193], [10.871, 2.69, -2.193], [12.424, 5.38, -2.193], [7.765, 8.069, -2.193], [4.659, 2.69, -2.193], [6.212, 5.38, -2.193], [10.871, 8.069, -2.193], [7.765, 2.69, -2.193], [9.318, 5.38, -2.193], [0.0, 0.0, -0.294], [10.871, 2.69, -0.294], [12.424, 5.38, -0.294], [7.765, 8.069, -0.294], [4.659, 2.69, -0.294], [6.212, 5.38, -0.294], [10.871, 8.069, -0.294], [7.765, 2.69, -0.294], [9.318, 5.38, -0.294], [7.765, 0.897, 0.294], [9.318, 3.586, 0.294], [10.871, 6.276, 0.294], [1.553, 0.897, 0.294], [3.106, 3.586, 0.294], [4.659, 6.276, 0.294], [4.659, 0.897, 0.294], [6.212, 3.586, 0.294], [7.765, 6.276, 0.294], [7.765, 0.897, 2.193], [9.318, 3.586, 2.193], [10.871, 6.276, 2.193], [1.553, 0.897, 2.193], [3.106, 3.586, 2.193], [4.659, 6.276, 2.193], [4.659, 0.897, 2.193], [6.212, 3.586, 2.193], [7.765, 6.276, 2.193], [0.0, 0.0, 2.781], [10.871, 2.69, 2.781], [12.424, 5.38, 2.781], [7.765, 8.069, 2.781], [4.659, 2.69, 2.781], [6.212, 5.38, 2.781], [10.871, 8.069, 2.781], [7.765, 2.69, 2.781], [9.318, 5.38, 2.781], [0.001, -0.009, 4.688], [10.878, 2.687, 4.689], [12.433, 5.385, 4.688], [7.765, 8.07, 4.683], [4.66, 2.691, 4.683], [6.204, 5.385, 4.688], [10.872, 8.07, 4.683], [7.759, 2.686, 4.69], [9.319, 5.387, 4.689], [7.767, 0.884, 5.264], [9.319, 3.587, 5.218], [10.884, 6.282, 5.264], [1.552, 0.884, 5.264], [3.117, 3.595, 5.264], [4.66, 6.277, 5.312], [4.66, 0.897, 5.276], [6.202, 3.595, 5.263], [7.754, 6.282, 5.263], [9.319, 3.588, 7.104], [3.125, 3.596, 7.171], [6.196, 3.595, 7.17], [10.888, 6.289, 7.171], [7.751, 6.288, 7.17], [7.764, 0.878, 7.171], [1.556, 0.879, 7.171], [4.661, 0.898, 7.189], [4.661, 6.277, 7.248], [7.76, 2.687, 7.636], [1.56, 2.688, 7.638], [9.319, 5.387, 7.637], [6.21, 0.003, 7.787], [3.111, 0.003, 7.784], [4.66, 2.687, 7.785], [12.415, 5.375, 7.818], [9.319, 0.013, 7.82], [6.224, 5.374, 7.818], [10.818, 2.724, 9.497], [7.821, 2.722, 9.495], [9.32, 5.319, 9.496], [6.204, 0.007, 9.722], [3.118, 0.006, 9.717], [4.662, 2.681, 9.718], [9.32, 0.07, 9.769], [12.366, 5.348, 9.768], [6.274, 5.347, 9.766], [9.318, 3.588, 10.039], [4.663, 6.277, 10.249], [1.592, 0.978, 10.24], [7.732, 0.98, 10.242], [3.056, 3.52, 10.239], [7.854, 6.268, 10.239], [10.785, 6.267, 10.24], [6.267, 3.518, 10.239], [4.66, 0.9, 10.36], [2.404, 2.202, 11.966], [6.944, 2.224, 11.976], [9.312, 6.338, 11.976], [4.677, 6.276, 12.36], [4.672, 0.898, 12.841], [11.656, 4.913, 13.274], [9.314, 0.897, 13.269], [6.988, 4.913, 13.309], [9.318, 3.58, 13.931], [6.978, 7.606, 13.943], [4.662, 3.565, 13.952], [11.64, 7.607, 13.866], [2.338, 2.222, 14.64], [6.986, 2.21, 14.677], [9.321, 6.296, 14.666], [4.65, 6.246, 15.01], [11.621, 4.9, 15.949], [9.309, 0.897, 15.939], [7.017, 4.907, 15.987], [4.626, 0.901, 15.713], [7.01, 7.63, 16.75], [4.66, 3.524, 16.767], [11.539, 7.646, 16.622], [9.315, 3.552, 16.869], [9.304, 6.26, 17.648], [6.972, 2.211, 17.65], [4.668, 6.255, 17.74], [2.339, 2.218, 17.629], [9.364, 0.928, 18.715], [11.643, 4.878, 18.728], [4.638, 0.887, 18.587], [7.044, 4.842, 18.79], [7.006, 7.586, 19.64], [4.682, 3.582, 19.642], [11.658, 7.619, 19.43], [9.339, 3.585, 19.706], [7.001, 2.182, 20.506], [9.388, 6.298, 20.508], [2.351, 2.237, 20.495], [4.603, 6.316, 20.518]]}}, {"contact_face": "(110)", "contact_strains_percent": [4.0, -6.9], "area_angstrom2": 58.5, "formula": "Al63In24N63Pd23", "electron_barrier_eV": 3.57, "hole_barrier_eV": 2.04, "interface_energy_J_per_m2": 1.85, "rough_electron_barrier_at_the_opposite_face_eV": 2.27, "k_mesh": [6, 4, 1], "largest_force_eV_per_angstrom": 0.084, "relaxation_settled": true, "thickest_mixed_layer_angstrom": 0.0, "contact_atoms": 47, "contact_atoms_over_3.6_angstrom_from_the_semiconductors": 32, "structure_from_the_learned_potential": {"lattice_angstrom": [[4.659, 2.69, 0.0], [-7.765, 8.069, 0.0], [2.417, -2.812, 36.999]], "species": ["In", "In", "In", "In", "Pd", "Pd", "Pd", "Pd", "In", "In", "In", "In", "Pd", "Pd", "Pd", "Pd", "Al", "Al", "Al", "Al", "Al", "Al", "Al", "N", "N", "N", "N", "N", "N", "N", "Al", "Al", "Al", "Al", "Al", "Al", "Al", "N", "N", "N", "N", "N", "N", "N", "Al", "Al", "Al", "Al", "Al", "Al", "Al", "N", "N", "N", "N", "N", "N", "N", "Al", "Al", "Al", "Al", "Al", "Al", "Al", "N", "N", "N", "N", "N", "N", "N", "Al", "Al", "Al", "Al", "Al", "Al", "Al", "N", "N", "N", "N", "N", "N", "N", "Al", "Al", "Al", "Al", "Al", "Al", "Al", "N", "N", "N", "N", "N", "N", "N", "Al", "Al", "Al", "Al", "Al", "Al", "Al", "N", "N", "N", "N", "N", "N", "N", "Al", "Al", "Al", "Al", "Al", "Al", "Al", "N", "N", "N", "N", "N", "N", "N", "Al", "Al", "Al", "Al", "Al", "Al", "Al", "N", "N", "N", "N", "N", "N", "N", "In", "In", "In", "In", "Pd", "Pd", "Pd", "Pd", "Pd", "Pd", "Pd", "In", "In", "In", "In", "Pd", "Pd", "Pd", "Pd", "In", "In", "In", "In", "Pd", "Pd", "Pd", "Pd", "In", "In", "In", "In"], "cartesian_positions_angstrom": [[-1.508, 2.865, -15.256], [-3.04, 8.259, -15.241], [0.204, 6.876, -15.195], [1.547, 1.466, -15.188], [-5.314, 6.84, -15.344], [0.83, 4.172, -15.372], [-2.16, 5.607, -15.328], [3.835, 2.867, -15.165], [-6.88, 7.438, -12.947], [-0.825, 4.734, -12.959], [2.255, 3.718, -12.94], [-3.813, 6.4, -12.914], [-1.372, 7.543, -12.922], [-4.723, 9.073, -12.723], [0.142, 1.992, -12.517], [-3.336, 3.675, -12.394], [-1.544, 8.059, -10.342], [-1.533, 2.683, -10.324], [-4.664, 8.112, -10.279], [1.495, 2.63, -10.266], [-0.028, 0.035, -10.243], [-3.085, 5.337, -10.212], [0.051, 5.414, -10.194], [-4.648, 6.288, -9.726], [-3.087, 8.976, -9.707], [3.055, 3.575, -9.693], [-1.543, 6.276, -9.69], [-0.01, 3.604, -9.672], [-6.227, 8.943, -9.625], [-3.055, 3.572, -9.596], [-4.659, 6.283, -7.769], [-3.1, 8.966, -7.764], [3.091, 3.584, -7.748], [-1.551, 6.286, -7.745], [-0.007, 3.583, -7.735], [-6.216, 8.961, -7.717], [-3.089, 3.58, -7.689], [-1.546, 8.077, -7.193], [-4.65, 8.066, -7.189], [-3.106, 5.39, -7.187], [4.646, 2.683, -7.185], [-0.005, 5.38, -7.176], [1.546, 2.69, -7.173], [-1.543, 2.677, -7.158], [-4.653, 8.067, -5.268], [-3.108, 5.387, -5.263], [-1.551, 8.073, -5.269], [-1.546, 2.684, -5.249], [-0.003, 5.38, -5.257], [-0.004, -0.004, -5.265], [1.553, 2.689, -5.258], [1.553, 0.892, -4.696], [-4.661, 6.277, -4.69], [-3.104, 8.964, -4.691], [-3.105, 3.588, -4.695], [-1.554, 6.28, -4.692], [3.105, 3.582, -4.683], [0.002, 3.588, -4.683], [1.553, 0.897, -2.781], [-4.659, 6.276, -2.781], [-3.106, 8.966, -2.781], [-3.106, 3.586, -2.781], [-1.553, 6.276, -2.781], [3.106, 3.586, -2.781], [0.0, 3.586, -2.781], [-4.659, 8.069, -2.193], [-3.106, 5.38, -2.193], [-1.553, 8.069, -2.193], [-1.553, 2.69, -2.193], [0.0, 5.38, -2.193], [0.0, 0.0, -2.193], [1.553, 2.69, -2.193], [-4.659, 8.069, -0.294], [-3.106, 5.38, -0.294], [-1.553, 8.069, -0.294], [-1.553, 2.69, -0.294], [0.0, 5.38, -0.294], [0.0, 0.0, -0.294], [1.553, 2.69, -0.294], [1.553, 0.897, 0.294], [-4.659, 6.276, 0.294], [-3.106, 8.966, 0.294], [-3.106, 3.586, 0.294], [-1.553, 6.276, 0.294], [3.106, 3.586, 0.294], [0.0, 3.586, 0.294], [1.553, 0.897, 2.193], [-4.659, 6.276, 2.193], [-3.106, 8.966, 2.193], [-3.106, 3.586, 2.193], [-1.553, 6.276, 2.193], [3.106, 3.586, 2.193], [0.0, 3.586, 2.193], [-4.659, 8.069, 2.781], [-3.106, 5.38, 2.781], [-1.553, 8.069, 2.781], [-1.553, 2.69, 2.781], [0.0, 5.38, 2.781], [0.0, 0.0, 2.781], [1.553, 2.69, 2.781], [-4.658, 8.066, 4.684], [-3.104, 5.383, 4.685], [-1.551, 8.068, 4.681], [-1.552, 2.69, 4.678], [-0.0, 5.383, 4.682], [0.0, -0.002, 4.684], [1.554, 2.689, 4.68], [1.554, 0.895, 5.269], [-4.661, 6.273, 5.281], [-3.103, 8.96, 5.274], [-3.105, 3.589, 5.267], [-1.552, 6.28, 5.285], [3.105, 3.587, 5.269], [-0.0, 3.588, 5.263], [0.001, 3.588, 7.159], [-3.101, 3.592, 7.164], [-6.215, 8.961, 7.167], [3.098, 3.592, 7.17], [-3.1, 8.957, 7.175], [-4.662, 6.27, 7.185], [-1.546, 6.284, 7.193], [4.648, 2.684, 7.741], [1.546, 2.685, 7.749], [0.012, 5.377, 7.758], [-4.658, 8.065, 7.758], [-1.551, 2.701, 7.752], [-3.102, 5.382, 7.77], [-1.551, 8.072, 7.816], [-3.142, 10.734, 9.63], [0.059, 5.364, 9.654], [1.525, 2.69, 9.647], [-4.644, 8.08, 9.648], [-3.082, 5.354, 9.664], [-1.546, 2.727, 9.658], [-1.558, 8.078, 9.747], [-6.237, 8.942, 10.168], [3.082, 3.598, 10.17], [-1.52, 6.259, 10.236], [-4.627, 6.287, 10.256], [0.008, 3.577, 10.259], [-3.093, 3.596, 10.264], [-3.125, 8.974, 10.267], [-1.112, 5.692, 12.282], [2.82, 3.97, 12.281], [-6.425, 8.72, 12.282], [-4.19, 6.465, 12.346], [-3.671, 9.322, 12.398], [0.157, 3.316, 12.51], [-3.13, 3.715, 12.542], [-0.252, 0.748, 14.498], [-2.533, 6.023, 14.542], [-5.189, 7.645, 14.53], [0.89, 4.761, 14.918], [-0.117, 7.297, 14.751], [-1.433, 3.395, 14.727], [1.975, 2.275, 14.699], [-2.748, 8.78, 14.793], [-1.43, 8.04, 17.231], [-3.139, 4.092, 17.001], [-4.422, 9.509, 17.03], [0.298, 2.695, 16.959], [-3.803, 6.766, 17.018], [-0.748, 5.332, 17.121], [-6.724, 8.113, 17.014], [2.57, 4.155, 17.098], [-2.21, 6.042, 19.442], [0.94, 4.778, 19.394], [-5.331, 7.419, 19.43], [-0.514, 0.71, 19.34], [-4.547, 4.739, 19.452], [-1.359, 3.375, 19.385], [-2.984, 8.735, 19.408], [1.772, 2.107, 19.352]]}, "structure_relaxed_in_r2scan": {"lattice_angstrom": [[4.659, 2.69, 0.0], [-7.765, 8.069, 0.0], [2.449, -2.712, 37.077]], "species": ["In", "In", "In", "In", "Pd", "Pd", "Pd", "Pd", "In", "In", "In", "In", "Pd", "Pd", "Pd", "Pd", "Al", "Al", "Al", "Al", "Al", "Al", "Al", "N", "N", "N", "N", "N", "N", "N", "Al", "Al", "Al", "Al", "Al", "Al", "Al", "N", "N", "N", "N", "N", "N", "N", "Al", "Al", "Al", "Al", "Al", "Al", "Al", "N", "N", "N", "N", "N", "N", "N", "Al", "Al", "Al", "Al", "Al", "Al", "Al", "N", "N", "N", "N", "N", "N", "N", "Al", "Al", "Al", "Al", "Al", "Al", "Al", "N", "N", "N", "N", "N", "N", "N", "Al", "Al", "Al", "Al", "Al", "Al", "Al", "N", "N", "N", "N", "N", "N", "N", "Al", "Al", "Al", "Al", "Al", "Al", "Al", "N", "N", "N", "N", "N", "N", "N", "Al", "Al", "Al", "Al", "Al", "Al", "Al", "N", "N", "N", "N", "N", "N", "N", "Al", "Al", "Al", "Al", "Al", "Al", "Al", "N", "N", "N", "N", "N", "N", "N", "In", "In", "In", "In", "Pd", "Pd", "Pd", "Pd", "Pd", "Pd", "Pd", "In", "In", "In", "In", "Pd", "Pd", "Pd", "Pd", "In", "In", "In", "In", "Pd", "Pd", "Pd", "Pd", "In", "In", "In", "In"], "cartesian_positions_angstrom": [[-1.535, 2.78, -15.3], [-3.07, 8.175, -15.266], [0.126, 6.805, -15.22], [1.523, 1.425, -15.27], [-5.398, 6.842, -15.308], [0.803, 4.104, -15.377], [-2.23, 5.5, -15.261], [3.855, 2.767, -15.215], [-6.947, 7.385, -12.936], [-0.747, 4.663, -12.977], [2.259, 3.563, -12.979], [-3.843, 6.252, -12.928], [-1.433, 7.468, -12.841], [-4.722, 8.88, -12.786], [0.07, 1.94, -12.48], [-3.218, 3.572, -12.449], [-1.543, 8.07, -10.329], [-1.538, 2.693, -10.314], [-4.656, 8.116, -10.302], [1.495, 2.655, -10.269], [-0.011, 0.056, -10.245], [-3.081, 5.353, -10.232], [0.042, 5.417, -10.232], [-4.644, 6.295, -9.711], [-3.088, 8.992, -9.697], [3.061, 3.585, -9.68], [-1.539, 6.284, -9.674], [-0.012, 3.616, -9.655], [-6.209, 8.962, -9.622], [-3.07, 3.586, -9.6], [-4.655, 6.29, -7.781], [-3.1, 8.976, -7.776], [3.092, 3.592, -7.758], [-1.547, 6.29, -7.756], [-0.005, 3.595, -7.746], [-6.209, 8.97, -7.732], [-3.093, 3.589, -7.71], [-1.546, 8.084, -7.188], [-4.647, 8.075, -7.18], [-3.104, 5.396, -7.178], [4.651, 2.695, -7.18], [-0.002, 5.388, -7.164], [1.547, 2.698, -7.166], [-1.545, 2.687, -7.157], [-4.654, 8.072, -5.271], [-3.107, 5.39, -5.268], [-1.55, 8.077, -5.274], [-1.548, 2.689, -5.256], [-0.002, 5.384, -5.26], [-0.003, 0.001, -5.27], [1.553, 2.694, -5.262], [1.554, 0.897, -4.692], [-4.659, 6.28, -4.687], [-3.104, 8.969, -4.689], [-3.104, 3.592, -4.69], [-1.554, 6.284, -4.688], [3.106, 3.586, -4.682], [0.001, 3.591, -4.682], [1.553, 0.897, -2.781], [-4.659, 6.276, -2.781], [-3.106, 8.966, -2.781], [-3.106, 3.586, -2.781], [-1.553, 6.276, -2.781], [3.106, 3.586, -2.781], [0.0, 3.586, -2.781], [-4.659, 8.069, -2.193], [-3.106, 5.38, -2.193], [-1.553, 8.069, -2.193], [-1.553, 2.69, -2.193], [0.0, 5.38, -2.193], [0.0, 0.0, -2.193], [1.553, 2.69, -2.193], [-4.659, 8.069, -0.294], [-3.106, 5.38, -0.294], [-1.553, 8.069, -0.294], [-1.553, 2.69, -0.294], [0.0, 5.38, -0.294], [0.0, 0.0, -0.294], [1.553, 2.69, -0.294], [1.553, 0.897, 0.294], [-4.659, 6.276, 0.294], [-3.106, 8.966, 0.294], [-3.106, 3.586, 0.294], [-1.553, 6.276, 0.294], [3.106, 3.586, 0.294], [0.0, 3.586, 0.294], [1.553, 0.897, 2.193], [-4.659, 6.276, 2.193], [-3.106, 8.966, 2.193], [-3.106, 3.586, 2.193], [-1.553, 6.276, 2.193], [3.106, 3.586, 2.193], [0.0, 3.586, 2.193], [-4.659, 8.069, 2.781], [-3.106, 5.38, 2.781], [-1.553, 8.069, 2.781], [-1.553, 2.69, 2.781], [0.0, 5.38, 2.781], [0.0, 0.0, 2.781], [1.553, 2.69, 2.781], [-4.657, 8.064, 4.686], [-3.104, 5.38, 4.686], [-1.551, 8.066, 4.683], [-1.552, 2.688, 4.681], [0.0, 5.38, 4.684], [0.0, -0.006, 4.686], [1.554, 2.686, 4.681], [1.554, 0.891, 5.262], [-4.66, 6.27, 5.274], [-3.101, 8.958, 5.271], [-3.104, 3.588, 5.262], [-1.552, 6.277, 5.277], [3.105, 3.584, 5.261], [0.002, 3.585, 5.257], [0.003, 3.58, 7.157], [-3.098, 3.587, 7.162], [-6.214, 8.955, 7.164], [3.1, 3.584, 7.164], [-3.098, 8.952, 7.176], [-4.659, 6.265, 7.181], [-1.545, 6.279, 7.187], [4.65, 2.68, 7.733], [1.55, 2.677, 7.736], [0.013, 5.372, 7.741], [-4.658, 8.059, 7.746], [-1.55, 2.692, 7.737], [-3.099, 5.378, 7.76], [-1.546, 8.066, 7.803], [-3.143, 10.73, 9.63], [0.056, 5.356, 9.64], [1.526, 2.679, 9.643], [-4.644, 8.072, 9.643], [-3.081, 5.349, 9.663], [-1.545, 2.718, 9.648], [-1.555, 8.07, 9.741], [-6.235, 8.932, 10.157], [3.079, 3.595, 10.16], [-1.514, 6.248, 10.232], [-4.625, 6.282, 10.248], [0.009, 3.57, 10.225], [-3.093, 3.586, 10.232], [-3.125, 8.968, 10.238], [-1.075, 5.671, 12.287], [2.785, 3.958, 12.275], [-6.402, 8.694, 12.276], [-4.162, 6.484, 12.34], [-3.618, 9.27, 12.401], [0.136, 3.245, 12.49], [-3.119, 3.758, 12.511], [-0.276, 0.756, 14.463], [-2.533, 6.073, 14.52], [-5.24, 7.614, 14.57], [0.871, 4.761, 14.877], [-0.117, 7.324, 14.707], [-1.46, 3.405, 14.693], [1.954, 2.271, 14.693], [-2.818, 8.803, 14.847], [-1.341, 8.072, 17.12], [-3.036, 4.149, 16.886], [-4.529, 9.544, 17.021], [0.16, 2.661, 16.847], [-3.745, 6.817, 17.056], [-0.646, 5.362, 17.172], [-6.795, 8.118, 17.064], [2.431, 4.159, 17.167], [-2.165, 6.116, 19.435], [0.968, 4.778, 19.556], [-5.282, 7.449, 19.427], [-0.652, 0.739, 19.382], [-4.484, 4.768, 19.436], [-1.366, 3.428, 19.444], [-2.955, 8.801, 19.402], [1.673, 2.08, 19.402]]}}, {"contact_face": "(111)", "contact_strains_percent": [2.7, 2.7], "area_angstrom2": 58.5, "formula": "Al63In22N63Pd22", "electron_barrier_eV": 3.84, "hole_barrier_eV": 1.77, "interface_energy_J_per_m2": 2.18, "rough_electron_barrier_at_the_opposite_face_eV": 2.75, "k_mesh": [4, 4, 1], "largest_force_eV_per_angstrom": 0.096, "relaxation_settled": true, "thickest_mixed_layer_angstrom": 0.0, "contact_atoms": 44, "contact_atoms_over_3.6_angstrom_from_the_semiconductors": 27, "structure_from_the_learned_potential": {"lattice_angstrom": [[6.212, 5.38, 0.0], [-7.765, 2.69, 0.0], [6.022, 0.587, 36.917]], "species": ["In", "In", "In", "In", "In", "In", "Pd", "Pd", "Pd", "Pd", "Pd", "Pd", "Al", "Al", "Al", "Al", "Al", "Al", "Al", "N", "N", "N", "N", "N", "N", "N", "Al", "Al", "Al", "Al", "Al", "Al", "Al", "N", "N", "N", "N", "N", "N", "N", "Al", "Al", "Al", "Al", "Al", "Al", "Al", "N", "N", "N", "N", "N", "N", "N", "Al", "Al", "Al", "Al", "Al", "Al", "Al", "N", "N", "N", "N", "N", "N", "N", "Al", "Al", "Al", "Al", "Al", "Al", "Al", "N", "N", "N", "N", "N", "N", "N", "Al", "Al", "Al", "Al", "Al", "Al", "Al", "N", "N", "N", "N", "N", "N", "N", "Al", "Al", "Al", "Al", "Al", "Al", "Al", "N", "N", "N", "N", "N", "N", "N", "Al", "Al", "Al", "Al", "Al", "Al", "Al", "N", "N", "N", "N", "N", "N", "N", "Al", "Al", "Al", "Al", "Al", "Al", "Al", "N", "N", "N", "N", "N", "N", "N", "In", "Pd", "In", "In", "In", "Pd", "Pd", "Pd", "In", "In", "In", "Pd", "Pd", "Pd", "In", "In", "In", "Pd", "Pd", "Pd", "In", "In", "In", "Pd", "Pd", "Pd", "In", "In", "In", "Pd", "Pd", "Pd"], "cartesian_positions_angstrom": [[-0.293, 7.131, -15.075], [2.81, 3.432, -15.049], [-1.814, 2.372, -14.986], [0.546, 2.498, -13.126], [-2.572, 6.324, -13.012], [-4.059, 1.633, -13.061], [0.022, 5.265, -13.027], [-2.052, 3.622, -12.607], [-6.606, 2.6, -12.51], [2.536, 4.356, -12.513], [-1.529, 0.873, -12.371], [-4.603, 4.414, -12.348], [0.007, 5.377, -10.42], [-1.55, 2.68, -10.271], [-4.697, 2.752, -10.262], [1.63, 2.698, -10.267], [-0.018, 0.005, -10.241], [-3.138, 5.306, -10.245], [3.119, 5.391, -10.241], [-1.566, 6.246, -9.743], [0.031, 3.584, -9.748], [1.54, 6.305, -9.74], [-6.242, 3.607, -9.627], [-1.554, 0.904, -9.628], [-3.104, 3.546, -9.62], [3.14, 3.601, -9.621], [0.01, 3.59, -7.788], [-1.552, 6.262, -7.782], [1.542, 6.284, -7.783], [-1.553, 0.9, -7.715], [-6.22, 3.591, -7.715], [-3.103, 3.575, -7.712], [3.112, 3.592, -7.71], [0.001, 5.378, -7.207], [-1.557, 8.051, -7.181], [3.093, 5.393, -7.18], [-4.665, 2.684, -7.172], [-1.534, 2.696, -7.176], [-3.098, 5.376, -7.173], [1.55, 2.698, -7.172], [-4.66, 2.685, -5.26], [-3.1, 5.38, -5.261], [-1.543, 2.694, -5.262], [0.001, 5.379, -5.28], [-0.001, -0.01, -5.264], [1.549, 2.693, -5.261], [3.099, 5.386, -5.264], [-6.214, 3.586, -4.692], [3.106, 3.588, -4.693], [-3.105, 3.584, -4.692], [-1.549, 6.271, -4.687], [-1.553, 0.896, -4.693], [0.003, 3.592, -4.685], [1.547, 6.275, -4.687], [-6.212, 3.586, -2.781], [3.106, 3.586, -2.781], [-3.106, 3.586, -2.781], [-1.553, 6.276, -2.781], [-1.553, 0.897, -2.781], [0.0, 3.586, -2.781], [1.553, 6.276, -2.781], [-4.659, 2.69, -2.193], [-3.106, 5.38, -2.193], [-1.553, 2.69, -2.193], [0.0, 5.38, -2.193], [0.0, 0.0, -2.193], [1.553, 2.69, -2.193], [3.106, 5.38, -2.193], [-4.659, 2.69, -0.294], [-3.106, 5.38, -0.294], [-1.553, 2.69, -0.294], [0.0, 5.38, -0.294], [0.0, 0.0, -0.294], [1.553, 2.69, -0.294], [3.106, 5.38, -0.294], [-6.212, 3.586, 0.294], [3.106, 3.586, 0.294], [-3.106, 3.586, 0.294], [-1.553, 6.276, 0.294], [-1.553, 0.897, 0.294], [0.0, 3.586, 0.294], [1.553, 6.276, 0.294], [-6.212, 3.586, 2.193], [3.106, 3.586, 2.193], [-3.106, 3.586, 2.193], [-1.553, 6.276, 2.193], [-1.553, 0.897, 2.193], [0.0, 3.586, 2.193], [1.553, 6.276, 2.193], [-4.659, 2.69, 2.781], [-3.106, 5.38, 2.781], [-1.553, 2.69, 2.781], [0.0, 5.38, 2.781], [0.0, 0.0, 2.781], [1.553, 2.69, 2.781], [3.106, 5.38, 2.781], [-4.653, 2.692, 4.684], [-3.105, 5.374, 4.684], [-1.556, 2.693, 4.683], [-0.002, 5.383, 4.684], [0.002, 0.0, 4.676], [1.552, 2.685, 4.683], [3.112, 5.38, 4.686], [-6.212, 3.576, 5.275], [3.107, 3.581, 5.261], [-3.105, 3.586, 5.298], [-1.561, 6.282, 5.274], [-1.541, 0.901, 5.275], [-0.002, 3.586, 5.262], [1.554, 6.279, 5.261], [-0.006, 3.584, 7.156], [1.552, 6.284, 7.156], [3.11, 3.581, 7.156], [-1.574, 6.286, 7.173], [-6.208, 3.561, 7.176], [-1.528, 0.914, 7.176], [-3.104, 3.587, 7.223], [1.551, 2.672, 7.713], [-0.014, 5.386, 7.711], [3.121, 5.388, 7.695], [-1.533, 2.696, 7.798], [-3.115, 5.394, 7.79], [-4.664, 2.675, 7.793], [0.004, -0.003, 7.82], [1.554, 2.671, 9.586], [-0.014, 5.386, 9.581], [3.129, 5.393, 9.559], [-1.511, 2.731, 9.735], [-3.162, 5.396, 9.719], [-4.638, 2.638, 9.724], [-7.764, 2.686, 9.747], [-3.106, 3.595, 10.185], [0.08, 3.632, 10.236], [3.034, 3.634, 10.201], [1.558, 6.191, 10.198], [-6.196, 3.595, 10.281], [-1.569, 0.904, 10.255], [-1.551, 6.25, 10.281], [1.597, 4.515, 11.811], [-3.124, 3.49, 12.321], [-5.838, 3.88, 12.409], [-2.035, 0.984, 12.4], [-1.495, 5.693, 12.395], [-0.379, 2.768, 13.671], [3.934, 3.838, 13.654], [1.111, 6.88, 13.634], [-0.083, -0.03, 14.523], [1.506, 4.389, 14.778], [-3.027, 3.274, 14.846], [-2.632, 0.597, 15.851], [2.096, 1.684, 15.09], [-1.099, 5.405, 15.093], [-0.455, 2.39, 16.403], [-5.242, 1.593, 16.374], [4.149, 3.234, 16.382], [-0.072, -0.373, 17.329], [1.666, 4.113, 17.544], [-3.052, 3.07, 17.568], [-1.01, 5.018, 18.101], [2.11, 1.43, 18.181], [-2.558, 0.496, 18.542], [-0.388, 2.413, 19.112], [-5.292, 1.474, 19.103], [4.217, 3.14, 19.165], [-0.0, -0.407, 20.216], [1.642, 4.082, 20.307], [-3.08, 3.102, 20.301], [-0.988, 4.967, 20.925], [2.071, 1.339, 20.998], [-2.487, 0.355, 21.369]]}, "structure_relaxed_in_r2scan": {"lattice_angstrom": [[6.212, 5.38, 0.0], [-7.765, 2.69, 0.0], [5.996, 0.678, 36.922]], "species": ["In", "In", "In", "In", "In", "In", "Pd", "Pd", "Pd", "Pd", "Pd", "Pd", "Al", "Al", "Al", "Al", "Al", "Al", "Al", "N", "N", "N", "N", "N", "N", "N", "Al", "Al", "Al", "Al", "Al", "Al", "Al", "N", "N", "N", "N", "N", "N", "N", "Al", "Al", "Al", "Al", "Al", "Al", "Al", "N", "N", "N", "N", "N", "N", "N", "Al", "Al", "Al", "Al", "Al", "Al", "Al", "N", "N", "N", "N", "N", "N", "N", "Al", "Al", "Al", "Al", "Al", "Al", "Al", "N", "N", "N", "N", "N", "N", "N", "Al", "Al", "Al", "Al", "Al", "Al", "Al", "N", "N", "N", "N", "N", "N", "N", "Al", "Al", "Al", "Al", "Al", "Al", "Al", "N", "N", "N", "N", "N", "N", "N", "Al", "Al", "Al", "Al", "Al", "Al", "Al", "N", "N", "N", "N", "N", "N", "N", "Al", "Al", "Al", "Al", "Al", "Al", "Al", "N", "N", "N", "N", "N", "N", "N", "In", "Pd", "In", "In", "In", "Pd", "Pd", "Pd", "In", "In", "In", "Pd", "Pd", "Pd", "In", "In", "In", "Pd", "Pd", "Pd", "In", "In", "In", "Pd", "Pd", "Pd", "In", "In", "In", "Pd", "Pd", "Pd"], "cartesian_positions_angstrom": [[-0.27, 7.062, -15.096], [2.822, 3.381, -15.053], [-1.792, 2.329, -15.013], [0.541, 2.507, -13.085], [-2.56, 6.299, -12.978], [-4.069, 1.601, -13.056], [0.001, 5.26, -13.0], [-2.059, 3.574, -12.639], [-6.61, 2.6, -12.538], [2.552, 4.346, -12.536], [-1.525, 0.849, -12.411], [-4.597, 4.389, -12.383], [0.003, 5.371, -10.422], [-1.556, 2.692, -10.273], [-4.691, 2.761, -10.265], [1.624, 2.677, -10.247], [-0.016, 0.007, -10.265], [-3.14, 5.307, -10.256], [3.118, 5.391, -10.267], [-1.568, 6.25, -9.726], [0.031, 3.579, -9.726], [1.539, 6.308, -9.731], [-6.239, 3.597, -9.602], [-1.555, 0.912, -9.628], [-3.102, 3.552, -9.601], [3.132, 3.6, -9.62], [0.01, 3.59, -7.794], [-1.554, 6.266, -7.797], [1.544, 6.286, -7.8], [-1.553, 0.903, -7.734], [-6.22, 3.586, -7.719], [-3.102, 3.576, -7.718], [3.111, 3.594, -7.727], [0.001, 5.38, -7.2], [-1.561, 8.052, -7.168], [3.094, 5.394, -7.173], [-4.664, 2.684, -7.159], [-1.534, 2.696, -7.162], [-3.1, 5.38, -7.164], [1.551, 2.698, -7.163], [-4.661, 2.684, -5.262], [-3.1, 5.382, -5.265], [-1.544, 2.693, -5.264], [0.0, 5.38, -5.286], [-0.003, -0.009, -5.267], [1.55, 2.695, -5.264], [3.099, 5.386, -5.269], [-6.215, 3.587, -4.685], [3.108, 3.589, -4.686], [-3.106, 3.585, -4.684], [-1.548, 6.272, -4.681], [-1.554, 0.897, -4.685], [0.002, 3.593, -4.68], [1.548, 6.274, -4.68], [-6.212, 3.586, -2.781], [3.106, 3.586, -2.781], [-3.106, 3.586, -2.781], [-1.553, 6.276, -2.781], [-1.553, 0.897, -2.781], [0.0, 3.586, -2.781], [1.553, 6.276, -2.781], [-4.659, 2.69, -2.193], [-3.106, 5.38, -2.193], [-1.553, 2.69, -2.193], [0.0, 5.38, -2.193], [0.0, 0.0, -2.193], [1.553, 2.69, -2.193], [3.106, 5.38, -2.193], [-4.659, 2.69, -0.294], [-3.106, 5.38, -0.294], [-1.553, 2.69, -0.294], [0.0, 5.38, -0.294], [0.0, 0.0, -0.294], [1.553, 2.69, -0.294], [3.106, 5.38, -0.294], [-6.212, 3.586, 0.294], [3.106, 3.586, 0.294], [-3.106, 3.586, 0.294], [-1.553, 6.276, 0.294], [-1.553, 0.897, 0.294], [0.0, 3.586, 0.294], [1.553, 6.276, 0.294], [-6.212, 3.586, 2.193], [3.106, 3.586, 2.193], [-3.106, 3.586, 2.193], [-1.553, 6.276, 2.193], [-1.553, 0.897, 2.193], [0.0, 3.586, 2.193], [1.553, 6.276, 2.193], [-4.659, 2.69, 2.781], [-3.106, 5.38, 2.781], [-1.553, 2.69, 2.781], [0.0, 5.38, 2.781], [0.0, 0.0, 2.781], [1.553, 2.69, 2.781], [3.106, 5.38, 2.781], [-4.656, 2.694, 4.686], [-3.109, 5.378, 4.687], [-1.557, 2.696, 4.686], [-0.005, 5.386, 4.688], [-0.001, 0.003, 4.679], [1.55, 2.688, 4.688], [3.11, 5.384, 4.69], [-6.213, 3.579, 5.267], [3.105, 3.586, 5.255], [-3.106, 3.589, 5.289], [-1.563, 6.285, 5.266], [-1.543, 0.907, 5.268], [-0.004, 3.59, 5.257], [1.552, 6.283, 5.255], [-0.011, 3.59, 7.158], [1.55, 6.292, 7.157], [3.106, 3.587, 7.156], [-1.578, 6.292, 7.172], [-6.212, 3.568, 7.174], [-1.533, 0.921, 7.175], [-3.107, 3.593, 7.218], [1.546, 2.679, 7.7], [-0.016, 5.394, 7.699], [3.118, 5.395, 7.684], [-1.541, 2.703, 7.79], [-3.119, 5.397, 7.777], [-4.665, 2.685, 7.783], [-0.002, 0.004, 7.803], [1.545, 2.677, 9.579], [-0.018, 5.4, 9.578], [3.126, 5.404, 9.556], [-1.522, 2.744, 9.738], [-3.167, 5.401, 9.712], [-4.642, 2.651, 9.725], [-7.774, 2.698, 9.74], [-3.113, 3.608, 10.198], [0.074, 3.644, 10.217], [3.029, 3.642, 10.175], [1.555, 6.205, 10.183], [-6.202, 3.6, 10.258], [-1.578, 0.916, 10.243], [-1.557, 6.261, 10.253], [1.615, 4.509, 11.806], [-3.14, 3.56, 12.377], [-5.835, 3.901, 12.391], [-2.052, 1.054, 12.398], [-1.513, 5.734, 12.368], [-0.289, 2.718, 13.643], [3.916, 3.914, 13.652], [1.087, 6.84, 13.628], [-0.058, -0.054, 14.466], [1.497, 4.362, 14.803], [-2.976, 3.156, 14.866], [-2.645, 0.524, 15.931], [2.174, 1.629, 15.068], [-1.136, 5.319, 15.022], [-0.408, 2.326, 16.392], [-5.257, 1.545, 16.373], [4.168, 3.163, 16.358], [-0.074, -0.445, 17.24], [1.718, 4.065, 17.569], [-3.044, 3.059, 17.588], [-1.001, 4.968, 18.065], [2.132, 1.36, 18.134], [-2.537, 0.501, 18.591], [-0.308, 2.382, 19.096], [-5.312, 1.381, 19.109], [4.221, 3.12, 19.137], [0.002, -0.392, 20.175], [1.648, 4.117, 20.325], [-3.081, 3.114, 20.328], [-1.0, 5.0, 20.887], [2.069, 1.381, 20.919], [-2.479, 0.395, 21.384]]}}], "notes_on_the_results": {"notes": ["the search could add or remove atoms at the chemical potentials given, as if from a reservoir, and the interface energy includes what that gained; had the two crystals been their only source, with pure elements left over, the same cells would give 2.09 J/m², or less if those elements reacted in turn"]}, "run_times": ["structure search with the learned potential PET-MAD, 3 runs (170 to 218 atoms): 657 to 965 s each on 16 vCPUs (AMD EPYC, Intel Xeon).", "r²SCAN relaxation in our DFT code, 3 runs (170 to 218 atoms): 216 to 535 s each on 16 vCPUs (AMD EPYC, Intel Xeon).", "r²SCAN single point in our DFT code (218 atoms): 891 s on 16 vCPUs (AMD EPYC).", "r²SCAN single point in our DFT code, 2 runs (170 to 173 atoms): 308 to 516 s each on 16 vCPUs (AMD EPYC, Intel Xeon)."]}